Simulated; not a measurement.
{"formula": "CaAuIn2", "space_group": "Cmcm", "property": "Seebeck coefficient against doping and temperature", "of": {"carriers": "holes"}, "method": {"name": "Boltzmann equation at a constant relaxation time, on HSE06's bands with spin–orbit coupling, as our own script fitted them to its levels and r²SCAN's", "program": "The DFT code and BoltzTraP2 26.3.1", "known_error": "In our tests on five undoped semimetals at 300 K, it had the wrong sign in two, and missed the measured coefficients by 8 to 79 μV/K, while it gave another, Fe₂VAl, a false gap of about 1 eV. In later tests with the DFT code on ScAs and WSi₂, whose bands overlap by over 1 eV, it had the right signs, and missed their small coefficients by up to 7 μV/K. Our only test on a doped crystal whose bands overlap by over 0.1 eV in r²SCAN was Cu₃SbSe₄, which is really a semiconductor, and there it missed measured coefficients by up to 370 μV/K."}, "notes": ["Each mass is that of one parabolic band with as many holes and the same conductivity or Seebeck coefficient. Those are of the holes alone, and count the undoped crystal's own among them. The Seebeck mass is null where no such band was found.", "The values without an axis are for grains of all orientations side by side.", "While one sign of carrier conducts, the coefficient depends on how the relaxation time changes with energy, and not on its length. The second set of values has scattering in proportion to the density of states, which in doped crystals missed measurements by more, nearly always falling short, and sometimes had the wrong sign. Among undoped semimetals it had the measured sign in CoSi, NbP, NbAs, TaAs and ScAs, but on r²SCAN's bands not in Fe₂VAl.", "Doping only moves the Fermi level in the static crystal's bands, which is crude at 10²¹ per cm³. Phonon drag and polarons are left out, and whether the crystal can be so doped or so heated isn't calculated."], "caution": "Some of these results are doubtful; see the notes after them.", "structure": {"cell": {"a": 4.581, "b": 10.864, "c": 7.6}, "sites": [["Ca", "4c", 0, 0.0749, 0.25], ["Au", "4c", 0, 0.7888, 0.25], ["In", "8f", 0, 0.3645, 0.0509]], "relaxed_in": "r²SCAN", "starting_structure": "a measured one from the Crystallography Open Database"}, "values": {"seebeck_coefficient_microvolt_per_K": null}, "ground_state": {"method": "r²SCAN", "program": "dft", "energy_above_hull_meV_per_atom": 0, "magnetic_order": "none"}, "notes_on_the_results": {"notes": ["The interpolation misses further points by about 17 meV and puts a band edge 58 meV beyond every calculated level, which is more than our check allows. So the figures are only a guide, and aren't counted as this crystal's values.", "The bands are r²SCAN's, corrected by a fit to HSE06's own levels at 66 k-points. Near the edges the fit misses a point that is left out of it by about 29 meV, on average.", "The bands have an overlap of 2.87 eV, against an overlap of 2.53 eV in r²SCAN with spin–orbit coupling. A narrow gap or an overlap can change much with the method, and these results with it. HSE06 was made self-consistent on a thin k-mesh, which can widen a narrow gap by about 0.05 eV.", "Within 0.3 eV of their top, the valence bands have maxima at a point near k = (0.06, 0.92, 0.12) (4 valleys). Here k is in the reciprocal axes of the conventional cell. Valleys with a barrier of under 15 meV between them count as one.", "BoltzTraP2 interpolated the bands from 815 k-points that symmetry leaves distinct, and misses further points in and around the overlap by about 17 meV.", "If the real crystal has a gap, even HSE06 may leave it too narrow or closed, since the structure was relaxed without one, which can move the bonds that set it.", "The undoped crystal's own electrons and holes change the coefficient by 10 μV/K or more up to 10²⁰ per cm³ at 300 K, up to 10²¹ at 600 K and up to 10²¹ at 900 K, and the second set's often at heavier doping and lower temperature too. Those values, of which some even have their sign reversed, hang on the overlap, and on giving electrons and holes the same relaxation time.", "The undoped values hang on the overlap, and the coefficient above all on the assumption that electrons and holes have the same relaxation time. At 900 K the two sets disagree even in its sign, so the bands alone don't settle it.", "The highest power factor is sought among the dopings of 10¹⁷ to 10²¹ per cm³ that give the coefficient the carriers' own sign, and leave the Fermi level within 0.5 eV of the overlap. At 300, 600 and 900 K it is still rising at one of those limits. At 300, 600 and 900 K its coefficient is under 100 μV/K in size, so the carriers' own conduction of heat would leave a poor thermoelectric."]}, "run_times": {"this_property": ["r²SCAN+SOC single point with band energies, 14 runs (8 atoms, 288 k-points): from 12 s (bands at 12 k-points) to 1.8 min (bands at 88 k-points) on 16 vCPUs, summing to 8.0 min.", "Gaussian-process model of a hybrid's correction to the bands, 5 runs: 1 to 2 s each on 4 vCPUs (AMD EPYC), summing to 7 s.", "HSE06+SOC single point with band energies, 4 runs (8 atoms, 32 k-points, light settings): from 6.0 min (bands at 12 k-points) to 8.8 min (bands at 18 k-points) on 16 vCPUs (AMD EPYC), summing to 29 min.", "BoltzTraP2, band interpolation and Boltzmann transport (8 atoms, 12 bands, 815 irreducible k-points): 34 s on 4 vCPUs (AMD EPYC).", "BoltzTraP2, band interpolation and search for valleys (8 atoms, 12 bands, 815 irreducible k-points): 26 s on 4 vCPUs (AMD EPYC).", "Together these used 10 vCPU-hours."]}}